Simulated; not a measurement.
{"formula": "Mg5Hf", "space_group": "P4/mmm", "property": "Bader charges", "method": {"name": "r²SCAN, with Bader's analysis of the density", "program": "our DFT code", "known_error": "In our tests on over 100 crystals, our DFT code's and VASP's mean charges of an element differed by 0.01 e in the median, and by about 0.3 e at most, in perchlorates, where our DFT code's match a calculation with all the electrons."}, "notes": ["Sites are numbered by element in the order of the structure's list, and are given only where an element's atoms differ by 0.05 e or more.", "A Bader charge is not an oxidation state: in a salt it's usually smaller, and in an alloy it also counts how the atoms share the space.", "Our own script averages the atoms' charges, and gives any maximum of the density on a bond between two like atoms of a non-metal or metalloid to those atoms.", "Electrons between the atoms, as in an electride, count as an atom's unless the density has a maximum there.", "The values leave out spin–orbit coupling."], "structure": {"cell": {"a": 3.178, "c": 13.09}, "sites": [["Mg", "1a", 0, 0, 0], ["Mg", "2g", 0, 0, 0.3345], ["Mg", "2h", 0.5, 0.5, 0.1664], ["Hf", "1d", 0.5, 0.5, 0.5]], "relaxed_in": "r²SCAN", "starting_structure": "a calculated one from the Alexandria database"}, "values": {"mean_charges_e": {"Mg": 0.37, "Hf": -1.83}, "charges_of_unlike_sites_e": {"Mg1": -0.19, "Mg2": 1.16, "Mg3": -0.15}, "mean_basin_volumes_Å3": {"Mg": 18.2, "Hf": 41.0}}, "ground_state": {"method": "r²SCAN", "program": "our DFT code", "energy_above_hull_meV_per_atom": 52, "magnetic_order": "none"}, "run_times": {"this_property": ["Our DFT code, r²SCAN single point with Bader charges (6 atoms, 676 k-points): 16 s on 4 vCPUs (AMD EPYC)."]}}